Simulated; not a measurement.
{"material": "amorphous Be₂Pr₂O₅ on GaN", "family": "amorphous insulators on GaN and silicon carbide", "design": {"channel": "GaN", "host": "Pr", "guest": "Be", "share": 0.5, "nitrogen": 0}, "what": "band alignment of amorphous Be₂Pr₂O₅ on GaN(0001)", "method": "The line-up is the mean of 10 stacks in r²SCAN, and the insulator's edges are the median of 6 vibrating cells in dielectric-dependent PBE0. All were quenched with the learned potential PET-MAD. The channel's edges are HSE06's, with spin–orbit coupling. The code is our DFT code, but for the channel's lattice and spin–orbit shift and the permittivity, which are VASP's. The interfaces are abrupt, with no interlayer. A stack has a gap if r²SCAN gives it over 0.3 eV at its one k-point. The others are averaged in, and the barriers are unsound if they are the majority. The optical permittivity is from r²SCAN in VASP.", "check_against_measurements": {"summary": "Barriers for holes were compared with 18 photoemission values from three groups, mostly of simple oxides on GaN. A change of insulator within one group's values was 0.63 eV off, against 1.03 eV for predicting no change, but among the metal oxides alone it was hardly better than predicting no change. Barriers for electrons failed the same check (1.6 eV off, no better than no change), and oxynitrides, the interface's own dipole and the other properties are unchecked.", "properties": {"barrier for holes": {"bar": "missed, with an error in a change of 0.63 eV, where 0.5 was allowed and predicting no change gives 1.03", "least_change_taken_as_resolved": "0.65 eV"}}, "failed": {"barrier for electrons": "an error in a change of 1.63 eV, against a bar of 0.50 and 1.60 for predicting no change"}}, "known_limit": "Against 12 measured cases on GaN and SiC, ten of this method's conduction edges were within about 0.8 eV, as often high as low. MgO's was about 3 eV too low, and that of an oxide of Al and Ti 1.5 eV too high. So a change in the barrier for electrons between insulators was no better than predicting none. Where our DFT code holds a lanthanide's 4f shell in the core, it uses pslibrary's PAW files with an added f projector. That projector was set by agreement with VASP, so a repeat in VASP isn't wholly independent.", "caveats": ["The learned potential treated Pr as La. DFT has Pr with its 4f shell in the core, so the edges leave out any 4f levels.", "By our own rule, a cell is partly crystallised if its cations' strongest Bragg peak is over half a perfect crystal's. Glassy ones have 0.15 to 0.4 of it, and some lie between.", "The hybrid's gaps of these glasses can miss those of real films by about 2 eV either way. Silica's is 9.9 eV against a measured 8.9 (Afanas'ev and Stesmans, 2000), and MgO's barriers on GaN are 2.3 eV for holes and 0.1 for electrons, against a measured 1.2 and 2.8 (Supardan and colleagues, 2019)."], "percent_of_stacks_with_a_gap": 100.0, "channel_gap_ev": 3.154, "values": {"electron_barrier_ev": 1.761, "hole_barrier_ev": 1.015, "insulator_gap_ev": 5.93, "density_g_cm3": 5.393, "optical_permittivity": 3.715}, "standard_errors_of_sampling": {"electron_barrier_ev": 0.166, "hole_barrier_ev": 0.14, "insulator_gap_ev": 0.116, "density_g_cm3": 0.026, "optical_permittivity": 0.017}, "partly_crystallised_but_counted_with_the_rest": {"stacks": "0 of 10", "cells_of_the_glass": "0 of 6"}, "definitions": "The barrier for holes is the channel's valence edge less the insulator's, and that for electrons is the insulator's conduction edge less the channel's. By our own rule, the glass's valence edge passes over one filled level for every 20 anions, which in oxides usually puts it 0.2 to 0.7 eV under the highest, and with nitrogen can put it further. Its conduction edge passes over up to as many empty levels that are spread over fewer than ten atoms.", "run_times": ["r²SCAN and HSE06 on the channel's crystal in our DFT code (4 atoms): 11 s on 16 vCPUs (Intel Xeon).", "melt, quench and vibrations of the glass with PET-MAD, 6 runs (108 atoms): 1,600 to 2,698 s each on 4 vCPUs (AMD EPYC).", "r²SCAN relaxation of the glass in our DFT code, 6 runs (108 atoms): 219 to 462 s each on 16 vCPUs (Intel Xeon).", "levels of the glass in our DFT code, once with HSE06 and twice with dielectric-dependent PBE0, 6 runs (108 atoms): 269 to 442 s each on 16 vCPUs (Intel Xeon).", "melt and quench of the insulator on the channel with PET-MAD, 10 runs (294 atoms): 1,311 to 3,150 s each on 16 vCPUs (AMD EPYC).", "r²SCAN relaxation of the stack in our DFT code, 10 runs (384 atoms): 523 to 1,218 s each on 16 vCPUs (Intel Xeon)."]}